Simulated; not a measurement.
{"formula": "C7H6N2S3", "space_group": "P2_1/c", "property": "spin–orbit splittings at the band edges", "method": {"name": "r²SCAN with spin–orbit coupling", "program": "dft", "known_error": "In our tests on 11 semiconductors with no atom heavier than tellurium, r²SCAN's split-off energies were typically 5% under the measured ones (in Carrier and Wei, arXiv:cond-mat/0403409), while its gaps are usually too narrow, and its spin splittings have had only one test against measurement (Sakano et al., arXiv:1205.3005)."}, "notes": ["The bands, and so the gap, were made self-consistent with spin–orbit coupling, with no atom moved.", "The crystal has an inversion, which with time reversal keeps every level twofold, so no band's spins are split.", "Coordinates of k are in the reciprocal axes of the conventional cell."], "caution": "The crystal's structure or ground state is in some doubt; see the notes after the results.", "structure": {"cell": {"a": 5.69, "b": 7.405, "c": 20.219, "beta": 101.95}, "sites": [["C", "4e", 0.0641, 0.1009, 0.378], ["C", "4e", 0.0685, 0.0707, 0.3103], ["C", "4e", 0.1276, 0.6187, 0.2401], ["C", "4e", 0.1418, 0.6821, 0.1046], ["C", "4e", 0.3307, 0.6968, 0.2228], ["C", "4e", 0.3375, 0.7281, 0.1552], ["C", "4e", 0.4386, 0.658, 0.354], ["H", "4e", -0.015, 0.7392, 0.0068], ["H", "4e", 0.2237, 0.0058, 0.2974], ["H", "4e", 0.2177, 0.0095, 0.4719], ["H", "4e", 0.2787, 0.7127, 0.5278], ["H", "4e", 0.3875, -0.014, 0.4148], ["H", "4e", 0.4941, 0.7114, 0.6415], ["N", "4e", 0.1454, 0.7059, 0.0369], ["N", "4e", 0.2587, 0.062, 0.4291], ["S", "4e", 0.1503, 0.5773, 0.326], ["S", "4e", 0.4246, 0.156, 0.065], ["S", "4e", 0.4322, 0.2411, 0.2098]], "relaxed_in": "r²SCAN+rVV10", "starting_structure": "a measured one from the Crystallography Open Database"}, "values": {"r²SCAN_gap_without_the_coupling_eV": 1.63, "r²SCAN_gap_with_the_coupling_eV": 1.63, "valence_top_at": "Γ", "conduction_bottom_at": "near k = (0.48, 0, −0.6)", "valence_spin_splitting_meV": 0, "valence_spin_splitting_coefficient_α_eV_Å": 0, "conduction_spin_splitting_meV": 0, "conduction_spin_splitting_coefficient_α_eV_Å": 0}, "ground_state": {"method": "r²SCAN+rVV10", "program": "dft", "energy_above_hull_meV_per_atom": 179, "magnetic_order": "none"}, "notes_on_the_results": {"notes": ["Without the coupling, neither edge is a threefold level that lies clear of the other bands, so no split-off energy is given.", "The remaining notes are on the crystal's structure and ground state.", "In our tests on crystals of molecules, so narrow a gap in r²SCAN+rVV10 was typically 25 to 40% narrower than HSE06's, which may itself be too narrow."]}, "run_times": {"this_property": ["r²SCAN single point, 2 runs (72 atoms): 13 s (12 k-points) and 13 s (48 k-points) on 16 vCPUs.", "r²SCAN single point with band energies, 3 runs (72 atoms, 12 k-points): from 16 s (bands at 17 k-points) to 39 s (bands at 54 k-points) on 16 vCPUs (Intel Xeon), summing to 83 s.", "r²SCAN+SOC single point with band energies (72 atoms, 12 k-points, with a search for the band edges over many further k-points): 20 s on 16 vCPUs (AMD EPYC).", "Together these used 34 vCPU-minutes."]}}